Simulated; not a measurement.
{"formula": "C4H16B5NO11", "space_group": "P1", "property": "Bader charges", "method": {"name": "r²SCAN+rVV10, with Bader's analysis of the density", "program": "our DFT code", "known_error": "In our tests on over 100 crystals, our DFT code's and VASP's mean charges of an element differed by 0.01 e in the median, and by about 0.3 e at most, in perchlorates, where our DFT code's match a calculation with all the electrons."}, "notes": ["Sites are numbered by element in the order of the structure's list, and are given only where an element's atoms differ by 0.05 e or more.", "A Bader charge is not an oxidation state: in a salt it's usually smaller, and in an alloy it also counts how the atoms share the space.", "Our own script averages the atoms' charges, and gives any maximum of the density on a bond between two like atoms of a non-metal or metalloid to those atoms.", "The remaining notes are on the crystal's structure and ground state.", "In a crystal of molecules, the gap in r²SCAN+rVV10 was typically 35 to 45% narrower than by G₀W₀ in our tests."], "structure": {"cell": {"a": 8.746, "b": 9.381, "c": 9.658, "alpha": 73.68, "beta": 74.71, "gamma": 62.94}, "sites": [["C", "1a", 0, 0, 0], ["C", "1a", 0.0453, 0.4421, 0.7784], ["C", "1a", 0.0274, 0.7152, 0.6234], ["C", "1a", 0.1132, 0.7909, 0.22], ["C", "1a", 0.1351, 0.8321, 0.0531], ["C", "1a", 0.3182, 0.8183, 0.9873], ["C", "1a", 0.7565, 0.6632, 0.7219], ["C", "1a", 0.9507, 0.5881, 0.6678], ["H", "1a", -0.0057, 0.6975, 0.0733], ["H", "1a", 0.0098, 0.0247, 0.8812], ["H", "1a", 0.0215, 0.0916, 0.0313], ["H", "1a", 0.1112, 0.4649, 0.4965], ["H", "1a", 0.0852, 0.7373, 0.9003], ["H", "1a", 0.1229, 0.8847, 0.2593], ["H", "1a", 0.184, 0.3841, 0.7364], ["H", "1a", 0.167, 0.6553, 0.5852], ["H", "1a", 0.193, 0.0138, 0.5669], ["H", "1a", 0.2071, 0.5932, 0.0197], ["H", "1a", 0.2162, 0.6726, 0.2552], ["H", "1a", 0.3355, 0.8427, 0.8683], ["H", "1a", 0.3368, 0.9093, 0.0224], ["H", "1a", 0.4161, 0.6972, 0.0237], ["H", "1a", 0.4228, 0.8463, 0.4265], ["H", "1a", 0.4351, 0.3475, 0.4193], ["H", "1a", 0.431, 0.2948, 0.98], ["H", "1a", 0.6151, 0.0969, 0.3338], ["H", "1a", 0.6348, 0.1384, 0.7799], ["H", "1a", 0.6481, 0.5911, 0.3375], ["H", "1a", 0.7045, 0.5711, 0.7483], ["H", "1a", 0.6872, 0.7648, 0.6406], ["H", "1a", 0.7322, 0.7084, 0.8214], ["H", "1a", 0.8663, 0.8855, 0.3065], ["H", "1a", 0.8684, 0.0118, 0.0504], ["H", "1a", 0.8674, 0.4206, 0.1917], ["H", "1a", 0.8877, 0.8764, 0.7516], ["H", "1a", 0.9169, 0.4543, 0.545], ["H", "1a", 0.9412, 0.6252, 0.4423], ["H", "1a", 0.9919, 0.351, 0.8047], ["H", "1a", 0.969, 0.8077, 0.5323], ["H", "1a", 1.0303, 0.4809, 0.8793], ["B", "1a", 0.108, 0.2591, 0.207], ["B", "1a", 0.3023, 0.2982, 0.311], ["B", "1a", 0.4139, 0.0626, 0.1882], ["B", "1a", 0.4443, 0.6625, 0.5915], ["B", "1a", 0.4431, 0.4526, 0.7992], ["B", "1a", 0.6293, 0.9822, 0.9633], ["B", "1a", 0.6324, 0.7757, 0.1746], ["B", "1a", 0.6411, 0.3728, 0.5691], ["B", "1a", 0.7551, 0.1434, 0.4381], ["B", "1a", 0.9505, 0.1722, 0.5489], ["O", "1a", 0.1097, 0.1229, 0.5833], ["O", "1a", 0.1431, 0.3591, 0.2663], ["O", "1a", 0.2327, 0.1108, 0.1844], ["O", "1a", 0.3207, 0.3894, 0.3883], ["O", "1a", 0.3765, 0.8236, 0.5315], ["O", "1a", 0.3877, 0.6159, 0.7374], ["O", "1a", 0.3859, 0.4142, 0.9442], ["O", "1a", 0.433, 0.1556, 0.2786], ["O", "1a", 0.4984, 0.8879, 0.2492], ["O", "1a", 0.5031, 0.0975, 0.0377], ["O", "1a", 0.5487, 0.3365, 0.717], ["O", "1a", 0.5651, 0.5485, 0.511], ["O", "1a", 0.6247, 0.2857, 0.4729], ["O", "1a", 0.6908, 0.0201, 0.819], ["O", "1a", 0.7016, 0.821, 0.0316], ["O", "1a", 0.7034, 0.615, 0.2355], ["O", "1a", 0.7309, 0.0532, 0.364], ["O", "1a", 0.8242, 0.3193, 0.5782], ["O", "1a", 0.9146, 0.081, 0.4819], ["O", "1a", 0.9473, 0.3116, 0.1734], ["O", "1a", 0.9504, 0.7796, 0.2794], ["O", "1a", 1.0053, 0.79, 0.7392], ["N", "1a", 0.1044, 0.7063, 0.0087], ["N", "1a", 0.98, 0.5298, 0.5295]], "relaxed_in": "r²SCAN+rVV10", "starting_structure": "a measured one from the Crystallography Open Database"}, "values": {"mean_charges_e": {"C": 0.19, "H": 0.32, "B": 2.43, "O": -1.53, "N": -1.15}, "charges_of_unlike_sites_e": {"C1": -0.04, "C2": -0.02, "C3": 0.54, "C4": 0.48, "C5": 0.32, "C6": -0.03, "C7": -0.04, "C8": 0.33, "H1": 0.47, "H2": 0.04, "H3": 0.08, "H4": 0.5, "H5": 0.53, "H6": 0.08, "H7": 0.01, "H8": 0.01, "H9": 0.65, "H10": 0.5, "H11": 0.05, "H12": 0.05, "H13": 0.05, "H14": 0.02, "H15": 0.65, "H16": 0.66, "H17": 0.65, "H18": 0.66, "H19": 0.65, "H20": 0.65, "H21": 0.02, "H22": 0.02, "H23": 0.06, "H24": 0.64, "H25": 0.01, "H26": 0.64, "H27": 0.64, "H28": 0.52, "H29": 0.5, "H30": 0.04, "H31": 0.05, "H32": 0.04, "O1": -1.46, "O2": -1.64, "O3": -1.63, "O4": -1.47, "O5": -1.46, "O6": -1.64, "O7": -1.48, "O8": -1.61, "O9": -1.62, "O10": -1.61, "O11": -1.62, "O12": -1.62, "O13": -1.61, "O14": -1.47, "O15": -1.64, "O16": -1.47, "O17": -1.47, "O18": -1.62, "O19": -1.64, "O20": -1.45, "O21": -1.21, "O22": -1.2}, "mean_basin_volumes_Å3": {"C": 8.2, "H": 4.3, "B": 1.5, "O": 17.0, "N": 12.3}}, "ground_state": {"method": "r²SCAN+rVV10", "program": "our DFT code", "energy_above_hull_meV_per_atom": 43, "magnetic_order": "none"}, "notes_on_the_results": {"notes": ["The basins leave out 8% of the cell, where the density is under 0.001 electrons per bohr³."]}, "run_times": {"this_property": ["Our DFT code, r²SCAN+rVV10 single point with Bader charges (74 atoms, 72 k-points): 71 s on 16 vCPUs (Intel Xeon)."]}}